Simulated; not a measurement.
{"formula": "Ba2NpNbO6", "space_group": "C2/m", "property": "band gap", "method": {"name": "HSE06, without phonons or spin–orbit coupling", "program": "dft", "known_error": "We have no test on such magnets, and in our tests on four magnetic dioxides of actinides HSE06 missed the measured gap by 0.3 eV on average."}, "notes": ["The least direct gap is taken within one spin.", "HSE06's band edges were sought on its k-mesh, at points where the ground state's bands lie at or near their edges, and where its own levels pointed to a narrower gap. So a place that symmetry doesn't fix is usually taken from those bands, and is only rough.", "HSE06 with spin–orbit coupling isn't set up here for magnets.", "Spin–orbit coupling, which is left out, splits a partly filled f shell, and may change this gap markedly.", "Coordinates of k are in the reciprocal axes of the conventional cell.", "The remaining notes are on the crystal's structure and ground state.", "A partly filled 5f shell has several states in r²SCAN, and a calculation can end in one that is up to 0.1 eV per atom above the lowest, with another gap and another ranking of the magnetic orders.", "The ground state's moments on neptunium are the spins alone, without the orbital moments that spin–orbit coupling brings. The real moments on neptunium, and their order, may be quite different, or they may vanish.", "r²SCAN puts the filled 5f levels of neptunium too high and the empty ones too low, which can close a gap, and then makes its magnetic order unreliable.", "Without a U, r²SCAN can turn an insulating oxide or halide with moments into a metal.", "r²SCAN can give a metal moments that are too large, or that the real one lacks, and can choose the wrong order."], "caution": "Some of these results are doubtful; see the notes after them.", "values": {"band_gap_eV": 0.81, "gap_type": "indirect", "valence_top_at": "near k = (0.8, 0, −0.2)", "conduction_bottom_at": "zone-boundary point k = (1, 0, 0)", "least_direct_gap_eV": 0.85, "least_direct_gap_at": "zone-boundary point k = (1, 0, 0)", "band_gap_with_spin_orbit_eV": null}, "structure": {"cell": {"a": 10.455, "b": 6.017, "c": 6.102, "beta": 124.91}, "sites": [["Ba", "4i", 0.2467, 0, 0.7393], ["Np", "2a", 0, 0, 0], ["Nb", "2d", 0, 0.5, 0.5], ["O", "4i", 0.2682, 0, 0.211], ["O", "8j", 0.033, 0.2639, 0.3032]], "relaxed_in": "r²SCAN", "starting_structure": "a calculated one, made by putting other elements into a structure from the Materials Project or the Crystallography Open Database and relaxing it with the learned potential PET-OMat"}, "ground_state": {"method": "r²SCAN", "program": "dft", "energy_above_hull_meV_per_atom": 37, "band_gap_eV": 0.0, "band_gap_with_spin_orbit_eV": 0.0, "magnetic_order": "ferromagnetic", "kind_of_order_is_decided_in_this_method": false}, "notes_on_the_results": {"notes": ["Both edges belong to the majority spin.", "HSE06 can hold up moments and open a false gap in a compound of a 4d or 5d metal that is really a metal, as many ruthenates and molybdates are.", "The structure was relaxed as a metal's, since r²SCAN leaves it no gap.", "The remaining notes are on the crystal's structure and ground state.", "The magnetic order is undecided, since the lowest states are too close to rank with confidence.", "Spin–orbit coupling takes the ground state's density of states at the Fermi level from 0.07 to 0.17 per eV per atom."]}, "run_times": {"this_property": ["HSE06 single point with band energies, 3 runs (10 atoms, 5×5×5 k-mesh, spin-polarised): from 4.9 min (bands at 5 k-points) to 6.4 min (bands at 7 k-points) on 16 vCPUs (AMD EPYC), summing to 17 min.", "PBEsol+U single point, 2 runs (10 atoms, 16 k-points, spin-polarised): 6 to 7 s each on 4 vCPUs.", "PBEsol+U search for the lowest filling of the orbitals (10 atoms, 16 k-points, spin-polarised, light settings): 15 s on 4 vCPUs (AMD EPYC 9R45).", "Together these used 4.6 vCPU-hours."]}}